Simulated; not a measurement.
{"property": "capture of carriers at a defect's level", "host": "4H-SiC", "formula": "SiC", "space_group": "P6_3mc", "defect": "F on a site of C next to vanadium (V, which isn't a vacancy) on a site of Si", "symbol": "F_C–V_Si", "level": "(0/-1)", "lies_on": "the hexagonal site of Si and the quasi-cubic site of C", "series": ["Capture at the levels of F_C–V_Si in 4H-SiC", "Capture at the (0/-1) level of F_C in 4H-SiC, alone and with a neighbouring defect", "Capture at the (0/-1) level of V_Si in 4H-SiC, alone and with a neighbouring defect"], "method": "Every value is calculated by DFT, and not measured, in our plane-wave PAW DFT code. Each is under its method's name: the screened hybrid HSE06; DD-r²SCAN, which is r²SCAN with a share of 1/ε∞ = 0.151 of unscreened exact exchange; the middle-range hybrid HISS; or plain r²SCAN, whose gap is too narrow. The cell has 160 sites, on r²SCAN's lattice, with a shifted 2×2×2 k-mesh and smooth cutoffs centred on 510 eV (HSE06 and HISS) and 570 eV (DD-r²SCAN and r²SCAN). Each charge's start came from a search of many sites, shapes and spins in r²SCAN and HSE06, on an earlier build. HSE06 relaxed those starts. To find two states that a downhill path joins, one charge's structure is then given the other charge and relaxed. Each method relaxed both states at those spins, and followed each along the line through the minima, with closed shells kept unpolarised. Lower electronic states were searched for at both minima's structures, and not at the other points. The points take a looser SCF tolerance than the default, which moved a test's energy by under 0.2 meV. Where the carrier leaves its orbital on the defect, the difference of the two curves is extended as a straight line. Levels have Kumagai and Oba's correction (Phys. Rev. B 89, 195205), and count from that method's own band edges. The ions beyond the cell are added, as a second vibration that a point charge displaces, to the relaxation energies, Huang–Rhys factors, light, barriers and cross-sections. Cross-sections follow Alkauskas, Yan and Van de Walle (Phys. Rev. B 90, 075202), on each method's anharmonic curves. All take HSE06's electron–phonon coupling with the bands within 26 meV of the edge, uncorrected for the cell's charge, and a point charge's Sommerfeld factor at HSE06's harmonic mean mass. That analysis is by our own code. There is no spin–orbit coupling, dispersion term, vibrational entropy or narrowing of the gap by vibrations.", "lab_check": {"result": "This kind missed most of the marks that were set before it was compared with measurements. Only its levels passed. The figures are HSE06's, mostly for Si, Ge and GaN, and no gate oxide or silicon nitride was checked.", "levels": "Passed in HSE06 and DD-r²SCAN, and missed in the other two. 55 of 57 were found, and missed by 0.13 eV on average (10% of the gap), and by up to 0.67. DD-r²SCAN's missed by 0.13, HISS's by 0.18 and r²SCAN's by 0.28. Differences within a host missed by 0.14 eV, which is 90% of their mean size, though those over 0.2 eV had the right sign in 93% of pairs. The only three in oxides (Ga₂O₃ and ZnO) were all about 0.4 eV too shallow (34 to 71% of their depth). HSE06's gaps of GaN and AlN are 8% too narrow, and the other hybrids' 5 to 16% too wide. Oxides' gaps may be further off.", "relaxation_energies": "Missed. 20 were too large by 0.17 eV on average (53% of the measured mean), as an offset and not a factor, and the other hybrids' were larger still. In GaN about 0.07 eV of that comes from how the measured ones are defined. Changes within a host were good to 28%, and those over 0.1 eV had the right sign in 96% of pairs. Ten phonon energies were 37% too low, largely as they leave out the ions beyond the cell.", "light": "Missed. All 16 energies were too low, by 0.45 eV on average (17%; DD-r²SCAN's missed by 12% and HISS's by 11%) and by up to 1.3 in ZnO, though changes over 0.2 eV within a host all had the right sign. Ten widths in GaN were within 11% on average, but their order was unreliable.", "cross_sections": "Missed badly. 30 of 44 got a value. The 16 that release under three times their relaxation energy were off by a median factor of 10, and by up to 10⁵. The other 14 were off by a median factor of about 6,000, and by up to 10¹⁰ or more, nearly all too low, as were all 7 at attractive centres.", "barriers": "Missed. The cross-sections' own had a value for only 11, which missed by 0.02 eV on average, or as much as their size. Of the 16 classical barriers on the curves, 8 were under 0.1 eV, and the rest were 0.12 to 2.3 eV. So a high barrier or a small cross-section here doesn't show that the real capture is slow."}, "known_error": "A random sample, of 69 levels of 25 defects, was repeated in HSE06 in a cell about twice as large, at one k-point. In gaps over 2 eV the levels moved by 0.3% of the gap on average, the relaxation energies by 1.5% of their mean and the barriers by 5% of theirs. In narrower gaps those were 1.3%, 7% and 27%, the last mostly in a few cases. Cross-sections typically moved under twofold, but at worst by over 10⁵ (in Ge). By the later, fuller set of those repeats, about one in nine distances between the minima, and one in seven Huang–Rhys factors, moved by 10% or more. Searching 26 crossings in all coordinates changed their barriers by about 20% of their mean, and lowered 5 by over 0.1 eV. In a small cell, VASP's HSE06 repeated 172 sums of the two relaxation energies to 0.3% of their mean in the wider gaps, and to 0.5% in the narrower. In one more it ended in another electronic state, and was 55% higher. A barrier that rests on an extended curve is rough. Searching 61 defects again, with three times the random moves, found a lower state at 7 of their 183 stable charges (4%).", "definitions": "Q is the mass-weighted distance along the straight line from the higher charge's minimum (x = 0) to the lower's (x = 1). A charge's relaxation energy is its energy at the other's structure above its own minimum. Its phonon energy is from the cell's curvature along Q about that minimum, and its Huang–Rhys factor counts the phonons in its relaxation. A barrier on the curves is the least classical energy at which the two states meet, with the carrier at its band's edge. Tunnelling or a crossing off the line can make a real activation energy far lower, and a repulsive centre's field adds to it. Marcus's is (released − λ)²/4λ, for the mean relaxation energy λ, where the two are within twofold. A capture is inverted if it releases more than the final charge's relaxation energy. Light's energies are vertical ones, between the level and that band's edge. They're given where they lie in the gap and both charges keep the carrier on the defect, and don't show that it glows. A width is at half height, for a Gaussian. It takes one vibration along the line for all those in the cell, and so is narrower than they would give wherever soft and stiff ones both take part. A cross-section is for direct capture by many phonons alone, into one final structure, and is the coefficient over √(3kT/m), with the density-of-states mass. It leaves out capture through excited or hydrogen-like states, other vibrations, Auger capture and light, so a real one can be far larger. The carrier is taken to be in its band, though many oxides trap holes by themselves. A host's atom between the sites, with an empty site beside it, has sometimes just swung aside by about 1 Å, with its bonds whole. A small v is a vacancy.", "notes_with_values_in_HSE06_unless_they_name_another_method": ["Some of these results are doubtful; see the notes after them."], "band_gap_eV": {"HSE06": 3.14, "DD-r²SCAN": 3.5, "HISS": 3.68, "r²SCAN": 2.61}, "level_above_valence_band_eV": {"HSE06": 2.54, "DD-r²SCAN": 2.69, "HISS": 2.85, "r²SCAN": 2.19}, "distance_between_the_minima_u½Å": {"HSE06": 3.33, "DD-r²SCAN": 3.33, "HISS": 3.45, "r²SCAN": 3.39}, "longest_move_of_an_atom_Å": {"HSE06": 0.33, "DD-r²SCAN": 0.33, "HISS": 0.35, "r²SCAN": 0.33}, "part_of_each_relaxation_energy_from_ions_beyond_the_cell_eV": 0.09, "states": [{"charge": 0, "net_spin_μB": 2, "structure_in_HSE06": "One F lies 0.85 Å from a 4-fold site of C, with 1 Si at 1.64 Å and 1 V at 1.95 Å. One V lies on a 4-fold site of Si, with 1 F at 1.95 Å and 3 C at 1.99 to 2.01 Å. Those two atoms are 1.95 Å apart.", "relaxation_energy_eV": {"HSE06": 0.55, "DD-r²SCAN": 0.55, "HISS": 0.66, "r²SCAN": 0.44}, "phonon_energy_meV": {"HSE06": 20, "DD-r²SCAN": 21, "HISS": 21, "r²SCAN": 19}, "Huang_Rhys_factor": {"HSE06": 23.0, "DD-r²SCAN": 23.0, "HISS": 27.0, "r²SCAN": 19.0}}, {"charge": -1, "net_spin_μB": 3, "structure_in_HSE06": "One F lies 0.83 Å from a 4-fold site of C, with 1 Si at 1.61 Å and 1 V at 1.98 Å. One V lies 0.33 Å from a 4-fold site of Si, with 1 F at 1.98 Å and 3 C at 2.04 to 2.13 Å. Those two atoms are 1.98 Å apart.", "relaxation_energy_eV": {"HSE06": 0.54, "DD-r²SCAN": 0.55, "HISS": 0.61, "r²SCAN": 0.44}, "phonon_energy_meV": {"HSE06": 25, "DD-r²SCAN": 25, "HISS": 26, "r²SCAN": 23}, "Huang_Rhys_factor": {"HSE06": 19.0, "DD-r²SCAN": 19.0, "HISS": 21.0, "r²SCAN": 16.0}}], "electron_capture": {"reaction": "F_C–V_Si(0) + e⁻ → F_C–V_Si(-1)", "centre": "neutral", "energy_released_eV": {"HSE06": 0.61, "DD-r²SCAN": 0.81, "HISS": 0.84, "r²SCAN": 0.41}, "barrier_rests_on_an_extended_curve_in": "HSE06, DD-r²SCAN, HISS and r²SCAN", "barrier_on_the_curves_eV": {"HSE06": 0.0, "DD-r²SCAN": 0.05, "HISS": 0.03, "r²SCAN": 0.0}, "Marcus's_barrier_eV": {"HSE06": 0.0, "DD-r²SCAN": 0.03, "HISS": 0.02, "r²SCAN": 0.0}, "emitted_light_eV": {"HSE06": 0.06, "DD-r²SCAN": 0.26, "HISS": 0.22}, "absorbed_light_that_frees_the_carrier_eV": {"HSE06": 1.15, "DD-r²SCAN": 1.36, "HISS": 1.49, "r²SCAN": 0.86}, "direct_multiphonon_cross_section_at_300_K_cm²": {"HSE06": 1.5e-14, "DD-r²SCAN": 4.9e-15, "HISS": 7e-15, "r²SCAN": 1.6e-14}, "its_range_among_the_hybrids_in_decades": 0.5, "in_HSE06": {"coupling_eV_per_u½Å": 0.027, "coupling_taken_at": "F_C–V_Si(-1)", "Sommerfeld_factor_at_300_K": 1.0, "coefficient_at_300_K_cm³_per_s": 2.9e-07, "cross_section_cm²": {"150 K": 2.2e-14, "450 K": 1.1e-14}, "its_activation_energy_near_300_K_eV": -0.02}}, "hole_capture": {"reaction": "F_C–V_Si(-1) + h⁺ → F_C–V_Si(0)", "centre": "attractive", "energy_released_eV": {"HSE06": 2.54, "DD-r²SCAN": 2.69, "HISS": 2.85, "r²SCAN": 2.19}, "barrier_rests_on_an_extended_curve_in": "HSE06, DD-r²SCAN and HISS", "barrier_on_the_curves_eV": {"HSE06": "over 2.5", "DD-r²SCAN": "over 2.5", "HISS": "over 2.5", "r²SCAN": "over 2.5"}, "Marcus's_barrier_eV": {"HSE06": 1.82, "DD-r²SCAN": 2.08, "HISS": 1.93, "r²SCAN": 1.74}, "emitted_light_eV": {"HSE06": 1.99, "DD-r²SCAN": 2.14, "HISS": 2.19, "r²SCAN": 1.75}, "its_width_at_0_K_eV": {"HSE06": 0.32, "DD-r²SCAN": 0.32, "HISS": 0.35, "r²SCAN": 0.3}, "absorbed_light_that_frees_the_carrier_eV": {"HSE06": 3.08, "DD-r²SCAN": 3.24, "HISS": 3.46}, "doubts_on_the_cross_section": "In HSE06 the capture releases over three times its relaxation energy, where one vibration gives far too little, and other routes usually take over. An attractive centre often captures much faster through its hydrogen-like states.", "direct_multiphonon_cross_section_at_300_K_cm²": {"HSE06": "under 1e-24", "DD-r²SCAN": "under 1e-24", "HISS": "under 1e-24", "r²SCAN": "under 1e-24"}, "in_HSE06": {"coupling_eV_per_u½Å": 0.0042, "coupling_taken_at": "F_C–V_Si(0)", "Sommerfeld_factor_at_300_K": 13.0}}, "agreement_between_methods": {"the_level_lies": {"in the gap's upper half": "HSE06, DD-r²SCAN, HISS and r²SCAN"}, "the_lower_barrier_on_the_curves_is": {"the electron's": "HSE06, DD-r²SCAN, HISS and r²SCAN"}, "the_electron's_capture_is": {"inverted": "HSE06, DD-r²SCAN and HISS", "not inverted": "r²SCAN"}, "the_hole's_capture_is": {"inverted": "HSE06, DD-r²SCAN, HISS and r²SCAN"}, "range_of_λ_among_the_hybrids_as_percent_of_its_mean": 16}, "atoms_in_HSE06": {"orbital_that_takes_the_carrier": "By Löwdin's projections at x = 0.5 and one k-point, which can make like atoms differ, it has 33% on V1 (mostly d), 13% on Si2 (mostly p) and 13% on Si3 (mostly p), and 6% on the half of the atoms that is furthest from the defect.", "bonds_and_near_distances_that_change_most_Å_from_0_to_-1": ["C2–V1 2.009 → 2.131", "C3–V1 2.010 → 2.128", "C5–Si2 1.872 → 1.922", "Si3–C6 1.876 → 1.924", "C1–V1 1.990 → 2.036", "C4–Si4 1.928 → 1.883"], "columns": "atom | place at x = 0, in Å from the defect's middle | move to x = 1, in Å | moments at x = 0 and 1, in μB | Bader charges likewise", "nearest_atoms": ["F1 | 0.58 -0.34 -0.70 | 0.27 -0.15 -0.09 | 0.04 0.06 | -0.94 -0.94", "V1 | -0.58 0.34 0.70 | 0.29 -0.16 -0.03 | 1.76 2.12 | 1.55 1.43", "Si1 | 0.90 -0.52 -2.31 | 0.03 -0.01 -0.10 | 0.00 0.01 | 2.99 2.99", "C1 | -0.56 0.32 2.69 | 0.01 -0.01 0.00 | 0.00 0.02 | -2.67 -2.71", "C2 | -0.59 2.21 -0.03 | 0.03 -0.04 0.01 | 0.01 0.02 | -2.63 -2.71", "C3 | -2.21 -0.59 -0.03 | 0.06 -0.01 0.01 | 0.01 0.02 | -2.63 -2.71", "Si2 | 1.10 -2.28 0.79 | -0.16 -0.02 0.04 | 0.02 0.14 | 2.13 2.01", "Si3 | 2.53 0.19 0.79 | -0.07 0.15 0.04 | 0.02 0.13 | 2.12 2.01", "C4 | -0.51 -3.12 0.03 | -0.06 -0.08 -0.01 | 0.00 0.04 | -2.78 -2.83", "C5 | 2.53 -3.21 0.03 | -0.07 0.05 0.01 | 0.00 0.00 | -2.86 -2.83", "C6 | 4.06 -0.58 0.03 | -0.09 0.04 0.01 | 0.00 0.00 | -2.86 -2.83", "Si4 | -0.55 -4.94 0.65 | -0.03 -0.03 0.00 | 0.00 0.02 | 2.83 2.84"]}, "curves_in_HSE06": {"columns": "x | Q in u½Å | the cell's energy in eV above its own minimum, of F_C–V_Si(0) | of F_C–V_Si(-1). Brackets mark a point that the curve leaves out, as one charge's electrons are changing their state there or before it, and a dash one that wasn't obtained.", "points": ["-1.83 | -6.09 | 2.609 | –", "-1.39 | -4.61 | 1.415 | –", "-0.96 | -3.19 | 0.628 | –", "-0.55 | -1.82 | 0.187 | (0.857)", "0.00 | 0.00 | 0.000 | 0.453", "0.25 | 0.83 | 0.031 | 0.284", "0.50 | 1.66 | 0.113 | 0.148", "0.75 | 2.50 | 0.246 | 0.044", "1.00 | 3.33 | 0.457 | 0.000", "1.47 | 4.88 | 1.164 | 0.214", "1.76 | 5.86 | 1.882 | 0.627", "2.10 | 6.99 | 2.992 | 1.419", "2.44 | 8.13 | (4.435) | 2.608"]}, "host_crystal": {"primitive_cell_Å": ["3.0779 0.0000 0.0000", "-1.5390 2.6655 0.0000", "0.0000 0.0000 10.0772"], "supercell_matrix": [[0, 4, 0], [2, -1, -1], [-5, -2, 0]], "nearest_image_Å": 12.3, "means_over_directions_in_r²SCAN": {"optical_permittivity": 6.64, "static_permittivity": 10.0, "mean_longitudinal_optical_phonon_meV": 121}, "masses_of_one_band_and_valley_in_HSE06": {"electron": {"density_of_states": 0.35, "harmonic_mean": 0.34}, "hole": {"density_of_states": 1.6, "harmonic_mean": 0.68}}}, "notes_on_the_results": {"notes_with_values_in_HSE06_unless_they_name_another_method": ["In r²SCAN the carrier changes its orbital on the defect between the minima. The curves keep to one orbital, so barriers beyond that change are less sure."]}, "run_times": ["HSE06 relaxation and search for lower electronic states in our DFT code, 3 runs (160 atoms): 37 to 62 s each on one H100.", "HSE06 in our DFT code: both charges' relaxations, the points of both curves, and the searches for lower electronic states (160 atoms): 386 s on one H100.", "HSE06 relaxation of the perfect supercell, and band edges in the primitive cell, in our DFT code (160 atoms): 17 s on one H200.", "HSE06 electron–phonon couplings with the band edges in our DFT code (160 atoms): 230 s on one H100.", "DD-r²SCAN in our DFT code: both charges' relaxations, the points of both curves, and the searches for lower electronic states (160 atoms): 633 s on one H100.", "DD-r²SCAN relaxation of the perfect supercell, and band edges in the primitive cell, in our DFT code (160 atoms): 17 s on one H200.", "HISS in our DFT code: both charges' relaxations, the points of both curves, and the searches for lower electronic states (160 atoms): 506 s on one H100.", "HISS relaxation of the perfect supercell, and band edges in the primitive cell, in our DFT code (160 atoms): 24 s on one H200.", "r²SCAN in our DFT code: both charges' relaxations, the points of both curves, and the searches for lower electronic states (160 atoms): 2,786 s on 32 vCPUs (AMD EPYC 9755).", "r²SCAN relaxation of the perfect supercell, and band edges in the primitive cell, in our DFT code (160 atoms): 28 s on 32 vCPUs (AMD EPYC)."]}